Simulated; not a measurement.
{"formula": "Ta4VB6", "space_group": "Cmmm", "property": "relaxed structure and formation energy", "method": {"name": "r²SCAN", "program": "dft", "known_error": "On magnetic metals in our tests, it missed measured formation enthalpies by 0.08 eV per atom and volumes by 2% on average. Its competing phases and elements may have used any of our builds. Put on one zero, their energies agreed within 0.13 meV per atom in nine of ten, but about one magnetic run in fifty ended in another state."}, "notes": ["A learned potential took the relaxation's first steps, and DFT finished it. No distortion of lower symmetry was looked for, except any that an order of spins or orbitals brings, so the crystal may be unstable against one.", "The values with spin–orbit coupling rest on a further run, with no atom moved and the spins started along c. All the others leave it out.", "The hull is built from a list of measured and predicted phases of these elements, in the same method. Most of those were relaxed by a learned potential and then loosely by DFT, which in a few left the potential's cell as it was.", "In our tests the cohesive energies of 22 transition metals missed by 0.4 eV per atom on average, and a compound carries its elements' errors in proportion.", "The states at the Fermi level are averaged over about 0.1 eV.", "A label such as Ta1 counts that element's sites, in the structure's order.", "The formation energy is relative to bcc Ta, bcc V and α-rhombohedral B.", "Our list of phases has no other structure of this formula, so none was compared."], "caution": "Some of these results are doubtful; see the notes after them.", "values": {"formation_energy_eV_per_atom": -0.821, "energy_above_hull_meV_per_atom": 38, "cohesive_energy_eV_per_atom": 7.52, "band_gap_eV": 0.0, "states_at_fermi_level_per_eV_per_atom": 0.29, "unenhanced_sommerfeld_coefficient_mJ_per_K2_per_mol_of_atoms": 0.67, "density_g_per_cm3": 12.26, "volume_Å3_per_atom": 10.34, "magnetic_order": "ferromagnetic", "kind_of_order_is_decided_in_this_method": false, "net_moment_μB_per_formula_unit": 0.1, "formation_energy_with_spin_orbit_eV_per_atom": -0.825, "band_gap_with_spin_orbit_eV": 0.0, "states_at_fermi_level_with_spin_orbit_per_eV_per_atom": 0.29, "dimensions_of_bonding": 3, "is_polar": false, "nearest_neighbours_Å": {"B–B": 1.7, "Ta–B": 2.33, "V–B": 2.41}, "neighbours": {"Ta1": "7 B (2 at 2.33, 4 at 2.37 and 1 at 2.56 Å), 8 Ta (4 at 2.90, 2 at 3.11 and 2 at 3.25 Å) and 2 V at 2.97 Å", "Ta2": "7 B (4 at 2.37, 2 at 2.42 and 1 at 2.56 Å) and 10 Ta at 2.90 to 3.25 Å", "V": "12 B at 2.41 Å, 4 Ta at 2.97 Å and 4 V (2 at 3.11 and 2 at 3.25 Å)", "B1": "2 B at 1.88 Å (112° apart) and 7 Ta (4 at 2.37, 2 at 2.42 and 1 at 2.56 Å)", "B2": "2 B at 1.81 Å (118° apart), 5 Ta (4 at 2.37 and 1 at 2.56 Å) and 2 V at 2.41 Å", "B3": "3 B (1 at 1.70 and 2 at 1.81 Å), 2 Ta at 2.33 Å and 4 V at 2.41 Å"}, "lowest_mixture_of_other_formulas": [{"formula": "Ta5B6", "space_group": "Cmmm", "share_of_atoms": 0.667, "formation_energy_eV_per_atom": -0.849, "structure_is_from": "the Materials Project"}, {"formula": "V3B4", "space_group": "P-4m2", "share_of_atoms": 0.212, "formation_energy_eV_per_atom": -0.882, "structure_is_from": "our own calculations"}, {"formula": "TaB", "space_group": "Cmcm", "share_of_atoms": 0.121, "formation_energy_eV_per_atom": -0.884, "structure_is_from": "the Materials Project"}], "energy_above_that_mixture_meV_per_atom": 38}, "structure": {"cell": {"a": 3.112, "b": 22.468, "c": 3.253}, "sites": [["Ta", "4i", 0, 0.3876, 0], ["Ta", "4j", 0, 0.1935, 0.5], ["V", "2a", 0, 0, 0], ["B", "4i", 0, 0.2734, 0], ["B", "4j", 0, 0.0794, 0.5], ["B", "4j", 0, 0.4621, 0.5]], "relaxed_in": "r²SCAN", "before_relaxation": {"source": "a calculated one from the Open Quantum Materials Database", "space_group": "Cmmm", "cell": {"a": 3.119, "b": 22.552, "c": 3.266}, "sites": [["Ta", "4i", 0, 0.3878, 0], ["Ta", "4j", 0, 0.1934, 0.5], ["V", "2a", 0, 0, 0], ["B", "4i", 0, 0.2734, 0], ["B", "4j", 0, 0.0791, 0.5], ["B", "4j", 0, 0.4621, 0.5]]}}, "notes_on_the_results": {"notes": ["The relaxed crystal is itself among the listed phases, one from OQMD.", "The magnetic order is undecided, since the lowest states are too close to rank with confidence. DFT often gives a metal weak moments that the real one lacks, so this one's may not be real."]}, "run_times": {"relaxation_and_ground_state": ["The learned potential PET-OMat, first guess at the structure, which DFT may not use (11 atoms): 8 s on 4 vCPUs (Intel Xeon).", "r²SCAN single point, 10 runs: from 6 s (11 atoms, 100 k-points, spin-polarised) to 93 s (22 atoms, 240 k-points, spin-polarised, light settings) on 4 vCPUs, summing to 4.5 min.", "r²SCAN single point, 2 runs (22 atoms, spin-polarised, light settings): 17 s (240 k-points) and 60 s (216 k-points) on 16 vCPUs (AMD EPYC).", "r²SCAN relaxation, 2 runs (11 atoms, 480 k-points, spin-polarised, 6 steps): 12 to 18 s each on 16 vCPUs.", "r²SCAN relaxation, 2 runs (11 atoms, 960 k-points, 4 steps): 4 s and 4 s (spin-polarised) on one H100 GPU.", "r²SCAN single point with band energies (11 atoms, 960 k-points, bands at 429 k-points, spin-polarised): 19 s on 16 vCPUs (Intel Xeon).", "r²SCAN single point with density of states (11 atoms, 243 k-points, 1,944-point k-mesh for the density of states, spin-polarised): 7 s on 16 vCPUs (AMD EPYC).", "r²SCAN+SOC single point with density of states (11 atoms, 243 k-points, 1,944-point k-mesh for the density of states): 13 s on one H100 GPU.", "Together these used 54 vCPU-minutes and 20 s of an H100."]}}